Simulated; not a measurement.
{"step": "CH3OH* → CH3O* + H*", "covered_by": "O*, 12 in the cell, or 11.8 a nm²", "face": "Ru(0001)", "about": "Part of a network of reactions for the thermal atomic layer deposition of Ru on itself. The slab was cut from the crystal at rev-vdW-DF2's lattice (a = 2.711, c = 4.276 Å), and is 6.4 Å thick, with its lowest 50% of atoms held. In rev-vdW-DF2's tests of this slab with Cl, CO and an adatom, a finer k-mesh than the energies' moved an energy of adsorption by up to 0.01 eV (0.5%), a wider cell (where the site was the same) by 0.01 eV (0.6%), and more held layers by 0.07 eV (3.3%), where the percentages are of those energies' mean size.", "method": "Plane-wave PAW DFT in our DFT code. rev-vdW-DF2 made the structures and vibrations, from starts that learned potentials proposed, and r²SCAN+rVV10, optB88-vdW and RPBE are single points on those structures. optB88-vdW is close kin to rev-vdW-DF2, so their agreement shows little. RPBE has no dispersion, so it binds large fragments too weakly, to the slab and to each other. A star marks what is adsorbed. Energies are electronic, with no zero-point energy unless they say so. PET-MAD ran with D3 dispersion. The slab is Ru64, with its lowest 32 atoms held, in a cell of 1.02 nm² by 25 Å, with a dipole correction. Its k-mesh is 2×2 shifted for structures and 3×3 shifted for energies, which are extrapolated from a Gaussian smearing of 0.2 eV. Each energy had a search for lower electronic states. rev-vdW-DF2's also tested for a magnet, and the other methods have spin only where it found one. In a bond or a structure the slab's atoms are marked (s) and the layer's (l), and z is from the slab's highest atom under the layer alone. Atoms count as bonded within 1.22 times the sum of their covalent radii plus 0.1 Å, and hollows of different stacking aren't told apart. Wavenumbers are with the slab held still, so by the reduced mass the stretch of a bond to one of its atoms is too low, by up to about half where that atom is much the lighter. The layer is held still too, so the stretch of a heavy atom's bond to one of its light atoms can be several times too low. The layer's copies are spectators, and whatever the equation names is added to them. Every structure has that same count, which stay whole on the slab but are arranged anew, and its energy is taken against the layer alone, as its own search arranged it, which needn't be the lowest way. What is added can squeeze the spectators into the rest of a small cell, which can cost more than on a wide face at this coverage. Only a metal atom that is added, bare or in a complex, may bond to spectators, and not if one of its ligands is their like. Any other bond to one counts as another species, and so as another step. Whether such a layer would form, or last at a process's temperature, isn't tested here. Each reactant and product is at its lowest found, in a cell of its own with the whole layer.", "the_layer_alone_in_rev-vdW-DF2": {"copies_by_their_bonds": {"O to 3 Ru": 12}}, "search": "The learned potential PET-MAD began 18 scans and 40 guesses with the bonds half made, tried tops in 64 further arrangements of the spectators, and refined the lowest. DFT tried 3 of its lowest paths, and a lower one may exist. Moves between sites, of the spectators too, are taken to be faster than the step.", "known_errors": ["Against 15 barriers of small molecules on Ru, Rh, Ir and NiAl, derived from measurements (three are those of functionals that match molecular beams, one of them RPBE), the mean absolute error was 0.41 eV (46% of the mean size) in rev-vdW-DF2, 0.50 (55%) in r²SCAN+rVV10, 0.35 (39%) in optB88-vdW and 0.16 (18%) in RPBE. On average rev-vdW-DF2 put the 7 from the gas 0.56 eV (77%) too low, the 5 splittings on the surface 0.29 eV (31%) too low and the 3 recombinations 0.28 eV (22%) too high. In rev-vdW-DF2, 29 differences between them of over 0.2 eV (0.87 on average) were 58% off, and 86% had the right sign. So rev-vdW-DF2 missed our pass mark (0.2 eV and 25%, with differences under 50% off and 85% right in sign). RPBE met it. Trends between faces are barely tested. No measured case had a halogen, a precursor or a large ligand, or was on Mo or a silicide.", "That check is of clean faces. Among spectators only two values were checked, water's binding among O on Ru and CO's barrier to burning among O on Rh (with 0.44 of a layer, against the measured 0.5), and the mean absolute error was 0.18 eV (20% of the mean size) in rev-vdW-DF2, 0.33 (37%) in r²SCAN+rVV10, 0.18 (21%) in optB88-vdW and 0.27 (30%) in RPBE. These are too few for a pass.", "A lower arrangement may exist. A fragment that is no step's reactant has seldom had such a start.", "Of 161 random states and tops on covered faces, a search twice as long from another seed found one lower by over 0.1 eV for 29 (18%), by 1.12 eV at most, and only a higher one for 25. It found one for 1 of the 2 that had none.", "In 14 random cases with no spin in the narrower cells, VASP's r²SCAN+rVV10 gave the saddles' heights over their two ends within 0.008 eV of this program's on average (1.0% of their mean size), and 0.04 eV at worst."], "outcome": "The top is a saddle that was converged on DFT's forces, with a negative curvature along its mode. DFT relaxations from its two sides gave the structures before and after it. Those could stop at 0.05 eV/Å, so either may be a shelf and no true minimum.", "top_above_the_reactants_eV": {"covered": {"rev-vdW-DF2": 1.27, "r²SCAN+rVV10": 1.4, "optB88-vdW": 1.35, "RPBE": 1.4, "range": "0.13 eV, 10% of their mean size (0.13 eV without RPBE)"}, "clean": {"rev-vdW-DF2": 0.74, "r²SCAN+rVV10": 0.8, "optB88-vdW": 0.78, "RPBE": 0.84}}, "top_above_the_free_molecule_eV": {"covered": {"rev-vdW-DF2": 0.55, "r²SCAN+rVV10": 0.43, "optB88-vdW": 0.54, "RPBE": 1.42, "range": "0.99 eV, 135% of their mean size (0.12 eV without RPBE)", "signs": "agree"}, "clean": {"rev-vdW-DF2": -0.02, "r²SCAN+rVV10": -0.11, "optB88-vdW": 0.0, "RPBE": 0.72}}, "top_above_the_products_eV": {"covered": {"rev-vdW-DF2": 0.87, "r²SCAN+rVV10": 1.05, "optB88-vdW": 0.85, "RPBE": 0.76, "range": "0.29 eV, 33% of their mean size (0.20 eV without RPBE)"}, "clean": {"rev-vdW-DF2": 1.43, "r²SCAN+rVV10": 1.57, "optB88-vdW": 1.43, "RPBE": 1.3}}, "reaction_energy_eV": {"covered": {"rev-vdW-DF2": 0.4, "r²SCAN+rVV10": 0.35, "optB88-vdW": 0.5, "RPBE": 0.64, "range": "0.29 eV, 61% of their mean size (0.15 eV without RPBE)", "signs": "agree"}, "clean": {"rev-vdW-DF2": -0.69, "r²SCAN+rVV10": -0.77, "optB88-vdW": -0.65, "RPBE": -0.46}}, "rise_of_the_top_from_the_clean_face_eV": {"rev-vdW-DF2": 0.57, "r²SCAN+rVV10": 0.55, "optB88-vdW": 0.54, "RPBE": 0.7, "range": "0.16 eV, 27% of their mean size (0.03 eV without RPBE)", "signs": "agree"}, "rates": {"about": "By transition-state theory, at kT/h over the highest in free energy of the top and the two sides, with no tunnelling, diffusion or count of equivalent paths. Where two fragments meet, a constant is per site, and is to be multiplied by both coverages. The adsorbate's atoms vibrate harmonically on a rigid slab, with imaginary modes and those under 50 cm⁻¹ raised to that, which understates the entropy of what is loosely bound. They leave out the layer's own vibrations and the entropy of its arrangements.", "°C": [200, 300, 400], "forward": {"rev-vdW-DF2_zero_point_change_to_the_top_eV": -0.23, "rev-vdW-DF2_prefactor_over_the_top_at_300_°C_per_s": "3.7e+12", "log10_rate_constant_per_s": {"rev-vdW-DF2": [1.4, 3.4, 4.8], "r²SCAN+rVV10": [0.0, 2.3, 3.9], "optB88-vdW": [0.6, 2.7, 4.2], "RPBE": [0.1, 2.3, 3.9], "range": [1.4, 1.1, 0.9], "range_without_RPBE": [1.4, 1.1, 0.9]}}, "backward": {"rev-vdW-DF2_zero_point_change_to_the_top_eV": -0.08, "rev-vdW-DF2_prefactor_over_the_top_at_300_°C_per_s": "9.7e+12", "log10_rate_constant_per_s": {"rev-vdW-DF2": [4.5, 6.1, 7.2], "r²SCAN+rVV10": [2.6, 4.5, 5.8], "optB88-vdW": [4.8, 6.3, 7.3], "RPBE": [5.7, 7.0, 8.0], "range": [3.1, 2.5, 2.2], "range_without_RPBE": [2.2, 1.8, 1.5]}}, "from_the_gas": {"about": "Of an ideal gas that is trapped at every collision, and then either leaves or takes this step, on 15 sites a nm². It assumes a free way to where the path begins, which may be a ready hole in the layer, so the real chance may be orders of magnitude lower.", "collisions_per_site_and_s_at_10_Pa": [14000.0, 13000.0, 12000.0], "log10_chance_per_collision_if_the_way_in_is_free": {"rev-vdW-DF2": [-8.2, -7.3, -6.7], "r²SCAN+rVV10": [-7.0, -6.4, -5.9], "optB88-vdW": [-8.2, -7.3, -6.7], "RPBE": [-17.5, -15.0, -13.2], "range": [10.5, 8.6, 7.3], "range_without_RPBE": [1.2, 0.9, 0.8]}}}, "in_rev-vdW-DF2": {"apart": {"CH3OH*": "O to 1 Ru", "CH3O*": "O to 3 Ru", "H*": "H to 3 Ru"}, "along_the_path": {"before": {"eV_against_the_top_on_the_structures_mesh": -1.25, "parting_O5–H6_Å": 0.98, "bonded": "O to 1 Ru"}, "top": {"eV_against_the_top_on_the_structures_mesh": 0.0, "parting_O5–H6_Å": 1.54, "bonded": "O to 1 Ru; H to 1 Ru"}, "after": {"eV_against_the_top_on_the_structures_mesh": -0.27, "parting_O5–H6_Å": 2.26, "bonded": "O to 1 Ru; H to 3 Ru"}}, "at_the_top": {"bonds_to_the_slab_Å": {"O5–Ru(s)": [2.04], "H6–Ru(s)": [1.83]}, "own_bonds_Å": {"C1–H2": 1.1, "C1–H3": 1.1, "C1–H4": 1.1, "C1–O5": 1.43}, "bader_charge_e": -0.25, "bader_charges_e": {"C1": 0.46, "H2": 0.04, "H3": 0.04, "H4": 0.04, "O5": -0.94, "H6": 0.1}, "work_function_eV": {"the_layer_alone": 6.48, "with_it": 6.08}, "wavenumbers_cm-1": "910i 90 116 141 215 242 405 611 948 991 1104 1114 1400 1420 1423 2917 2994 2997", "to_the_nearest_spectators_Å": ["H3–O(l) 2.40", "H4–O(l) 2.50", "H6–O(l) 2.61"], "structure_Å": "C1 0.00 0.00 2.94; H2 -0.52 -0.17 3.90; H3 0.22 1.07 2.84; H4 0.94 -0.57 2.93; O5 -0.87 -0.47 1.91; H6 -1.84 0.48 1.19; Ru(s) -0.56 -0.44 -0.10; Ru(s) -1.94 1.88 0.01; O(l) -0.56 2.64 1.20; O(l) 2.07 -1.94 1.18; O(l) -3.27 2.66 1.26"}}, "run_times": ["a search for a fragment's layers with the learned potential PET-MAD (82 atoms): 707 s on 16 vCPUs (AMD EPYC).", "anneals by molecular dynamics, and relaxations with a learned potential, and not DFT (76 atoms): 113 s on one shared H100.", "relaxations with a learned potential, and not DFT (76 atoms): 1 s on one shared H100.", "rev-vdW-DF2 relaxation of a slab in our DFT code, 4 runs (76 atoms): 34 to 38 s each on 16 vCPUs (AMD EPYC).", "rev-vdW-DF2 single point on a slab in our DFT code, with a search for lower electronic states, 4 runs (76 to 82 atoms): 18 to 277 s each on 16 vCPUs (AMD EPYC).", "a search for a fragment's poses with the learned potential PET-MAD (70 atoms): 134 s on 16 vCPUs (AMD EPYC).", "a search for a step's saddles with the learned potential PET-MAD, 2 runs (70 to 82 atoms): 313 to 785 s each on 16 vCPUs (AMD EPYC, Intel Xeon).", "a search for a fragment's poses among spectators with the learned potential PET-MAD (82 atoms): 237 s on 16 vCPUs (AMD EPYC).", "rev-vdW-DF2 search for a saddle and its ends in our DFT code, with the learned potential PET-MAD choosing the steps (82 atoms): 781 s on 16 vCPUs (AMD EPYC).", "r²SCAN+rVV10 single point on a slab in our DFT code, with a search for lower electronic states, 2 runs (76 to 82 atoms): 155 to 362 s each on 16 vCPUs (AMD EPYC, Intel Xeon).", "optB88-vdW single point on a slab in our DFT code, with a search for lower electronic states, 2 runs (76 to 82 atoms): 57 to 88 s each on 16 vCPUs (AMD EPYC, Intel Xeon).", "RPBE single point on a slab in our DFT code, with a search for lower electronic states, 2 runs (76 to 82 atoms): 37 to 97 s each on 16 vCPUs (AMD EPYC, Intel Xeon).", "rev-vdW-DF2 force constants of an adsorbate by finite differences in our DFT code (82 atoms): 736 s on 16 vCPUs (AMD EPYC)."]}